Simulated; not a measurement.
{"formula": "C6H9N7O3", "space_group": "P-1", "property": "band gap", "method": {"name": "HSE06, without phonons or spin–orbit coupling, but for the values that name the coupling", "program": "dft", "known_error": ""}, "notes": ["HSE06's band edges were sought on its k-mesh, at points where the ground state's bands lie at or near their edges, and where its own levels pointed to a narrower gap. So a place that symmetry doesn't fix is usually taken from those bands, and is only rough.", "Coordinates of k are in the reciprocal axes of the conventional cell."], "structure": {"cell": {"a": 5.056, "b": 8.803, "c": 10.191, "alpha": 86.82, "beta": 82.25, "gamma": 86.02}, "sites": [["C", "2i", 0.0544, 0.2833, 0.0006], ["C", "2i", 0.2346, 0.0655, 0.343], ["C", "2i", 0.2906, 0.2702, 0.7528], ["C", "2i", 0.3832, 0.3675, 0.8474], ["C", "2i", 0.4083, 0.1675, 0.402], ["C", "2i", 0.4163, 0.2687, 0.6115], ["H", "2i", 0.0361, 0.1202, 0.3383], ["H", "2i", 0.0931, 0.6268, 0.7301], ["H", "2i", 0.1616, 0.5978, 0.5808], ["H", "2i", 0.2108, 0.9582, 0.4007], ["H", "2i", 0.3235, 0.042, 0.2422], ["H", "2i", 0.3047, 0.5485, 0.2778], ["H", "2i", 0.3567, 0.4825, 0.1151], ["H", "2i", 0.4134, 0.2806, 0.3527], ["H", "2i", 0.3875, 0.8819, 0.5979], ["O", "2i", 0.0578, 0.5602, 0.6617], ["O", "2i", 0.2915, 0.1846, 0.54], ["O", "2i", 0.3851, 0.6628, 0.4289], ["N", "2i", 0.0155, 0.8109, 0.0893], ["N", "2i", 0.113, 0.7362, 0.8883], ["N", "2i", 0.0945, 0.1812, 0.7862], ["N", "2i", 0.2278, 0.8889, 0.0329], ["N", "2i", 0.2545, 0.3739, 0.9709], ["N", "2i", 0.2788, 0.842, 0.9139], ["N", "2i", 0.4083, 0.5497, 0.1853]], "relaxed_in": "r²SCAN+rVV10", "starting_structure": "a measured one from the Crystallography Open Database"}, "values": {"band_gap_eV": 3.26, "gap_type": "indirect", "valence_top_at": "zone-boundary point k = (0, 0.5, 0.5)", "conduction_bottom_at": "near k = (0.42, 0.25, −0.17)", "least_direct_gap_eV": 3.34, "least_direct_gap_at": "zone-boundary point k = (0, 0.5, 0.5)", "band_gap_with_spin_orbit_eV": 3.26}, "ground_state": {"method": "r²SCAN+rVV10", "program": "dft", "energy_above_hull_meV_per_atom": 277, "band_gap_eV": 2.4, "magnetic_order": "none"}, "notes_on_the_results": {"notes": ["Spin–orbit coupling doesn't change the gap in r²SCAN on this structure, and so is taken not to change HSE06's.", "The remaining notes are on the crystal's structure and ground state.", "Its volume ends 8% smaller than in the measured structure from which it began. The calculation leaves out thermal and zero-point expansion."]}, "run_times": {"this_property": ["HSE06 single point with band energies (50 atoms, 30 k-points, bands at 7 k-points): 18 s on 32 vCPUs (AMD EPYC).", "r²SCAN single point, 2 runs (50 atoms): 6 s (24 k-points) and 12 s (96 k-points) on 16 vCPUs (AMD EPYC).", "r²SCAN single point with band energies, 2 runs (50 atoms, 24 k-points): 8 s (bands at 22 k-points) and 31 s (bands at 70 k-points) on 16 vCPUs.", "r²SCAN+SOC single point with band energies (50 atoms, 24 k-points, with a search for the band edges over many further k-points): 35 s on 16 vCPUs (Intel Xeon).", "Together these used 34 vCPU-minutes.", "Of these, the runs added for a study of the band edges with spin–orbit coupling (methods run: r²SCAN, r²SCAN+SOC) used 25 vCPU-minutes.", "A calculation may also rest on runs that weren't added for it."]}}